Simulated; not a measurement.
{"formula": "Cs3Rb4KF8", "space_group": "R-3m", "property": "refractive index and optical absorption", "method": {"name": "r²SCAN by independent particles, moved to HSE06's gap, without excitons, local fields, phonons or spin–orbit coupling", "program": "dft", "known_error": "In our tests on 54 crystals with direct gaps over 1.2 eV, it missed the refractive index measured below the gap by 3% on average, while Abbe numbers were about a quarter too high, and absorption near the edge was often only half the measured."}, "notes": ["The onsets rest on HSE06's gap, which is too narrow in such halides, and leave out excitons, which lower a real edge and so take back part of that error. In our tests on five, that gap lay from 1.5 eV under the measured edge of absorption to 0.3 above it.", "The remaining notes are on the crystal's structure and ground state.", "The gap of a halide in r²SCAN is typically 25 to 35% too narrow, by our tests."], "values": {"refractive_index_at_long_wavelengths": 1.47, "electronic_permittivity": 2.16, "refractive_index_at_589_nm": 1.48, "birefringence_at_long_wavelengths": 0.001, "birefringence_at_589_nm": 0.001, "abbe_number": 83, "onset_of_direct_absorption_at_1_per_μm_eV": 7.62, "onset_above_band_gap_eV": 0.25, "onset_of_direct_absorption_at_10_per_μm_eV": 8.53, "direct_absorption_at_589_nm_per_μm": 0, "efficiency_of_an_ideal_solar_cell_0.5_μm_thick_by_direct_absorption_percent": 0.0}, "structure": {"cell": {"a": 8.138, "c": 19.907}, "sites": [["Cs", "9d", 0.5, 0, 0.5], ["Rb", "3a", 0, 0, 0], ["Rb", "9e", 0.5, 0, 0], ["K", "3b", 0, 0, 0.5], ["F", "6c", 0, 0, 0.2561], ["F", "18h", 0.1599, 0.8401, 0.5854]], "relaxed_in": "r²SCAN", "starting_structure": "a calculated one from the Alexandria database"}, "ground_state": {"method": "r²SCAN", "program": "dft", "energy_above_hull_meV_per_atom": 17, "magnetic_order": "none"}, "notes_on_the_results": {"notes": ["Every transition is moved up by 1.20 eV, which makes the least direct gap 7.37 eV, as in HSE06. That is also its band gap. The calculated cell is nearly 4 copies of a smaller one, whose bands it folds together, so the least direct gap here may be an indirect gap of that smaller cell.", "The transition across r²SCAN's least direct gap, at Γ in this cell's folded zone, is weak: its Kane energy 2|p|²/m is 0.04 eV, as a mean over polarisations (0.05 across c and 0.00 along c). That is summed over the 2 transitions within about 0.03 eV of the lowest. The first transition at that point whose mean Kane energy is 1 eV or more lies 0.22 eV higher.", "The polarisations' onsets lie close together: their spread, from where one reaches 1 per μm to where all do, is 0.02 eV.", "Up to 14 eV, the mean ε₂, smoothed by 0.1 eV, has peaks of 1.4 at 10.8 eV and 1.5 at 12.2 eV."]}, "run_times": {"this_property": ["HSE06 single point with band energies (16 atoms, 16 k-points, bands at 2 k-points): 26 s on 16 vCPUs (Intel Xeon).", "r²SCAN single point with independent-particle optics (16 atoms, 4×4×4 k-mesh, 140 bands, k·p interpolation between the k-points): 57 s on 4 vCPUs (Intel Xeon).", "r²SCAN single point with independent-particle optics (16 atoms, 4×4×4 k-mesh, 1 k-point for the optics, 45 empty bands): 22 s on 4 vCPUs (Intel Xeon).", "Together these used 12 vCPU-minutes."]}}